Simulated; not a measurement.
{"material": "amorphous La₀.₉Si₀.₁O₁.₁₃N₀.₂₈ on GaN", "family": "amorphous insulators on GaN and silicon carbide", "design": {"channel": "GaN", "host": "La", "guest": "Si", "share": 0.1, "nitrogen": 0.2}, "what": "one cell of amorphous La₀.₉Si₀.₁O₁.₁₃N₀.₂₈", "formula": "La35N11O44Si4", "method": "Quenched from the melt with the learned potential PET-MAD, which also gave the vibrations, and relaxed with its cell in r²SCAN (our DFT code). The gap with vibrations is from one snapshot, so its difference from the gap at rest is noisy. A gap is at Γ. It passes over one filled level for every 20 anions, and up to as many empty ones that are spread over fewer than ten atoms. The optical permittivity is from r²SCAN in VASP.", "check_against_measurements": {"summary": "Barriers for holes were compared with 18 photoemission values from three groups, mostly of simple oxides on GaN. A change of insulator within one group's values was 0.63 eV off, against 1.03 eV for predicting no change, but among the metal oxides alone it was hardly better than predicting no change. Barriers for electrons failed the same check (1.6 eV off, no better than no change), and oxynitrides, the interface's own dipole and the other properties are unchecked.", "properties": {"barrier for holes": {"bar": "missed, with an error in a change of 0.63 eV, where 0.5 was allowed and predicting no change gives 1.03", "least_change_taken_as_resolved": "0.65 eV"}}, "failed": {"barrier for electrons": "an error in a change of 1.63 eV, against a bar of 0.50 and 1.60 for predicting no change"}}, "known_limit": "Against 12 measured cases on GaN and SiC, ten of this method's conduction edges were within about 0.8 eV, as often high as low. MgO's was about 3 eV too low, and that of an oxide of Al and Ti 1.5 eV too high. So a change in the barrier for electrons between insulators was no better than predicting none.", "caveats": ["By our own rule, a cell is partly crystallised if its cations' strongest Bragg peak is over half a perfect crystal's. Glassy ones have 0.15 to 0.4 of it, and some lie between.", "The hybrid's gaps of these glasses can miss those of real films by about 2 eV either way. Silica's is 9.9 eV against a measured 8.9 (Afanas'ev and Stesmans, 2000), and MgO's barriers on GaN are 2.3 eV for holes and 0.1 for electrons, against a measured 1.2 and 2.8 (Supardan and colleagues, 2019)."], "quench_ps": 13.8, "partly_crystallised": false, "density_g_cm3": 5.948, "optical_permittivity_zz": 4.656, "gap_ev": {"r2scan": 2.589, "hse06": 3.407, "dielectric_dependent_pbe0": 3.877, "dielectric_dependent_pbe0_with_vibrations": 3.793}, "cations": {"La": {"anions_around": 6.143, "median_bond_angstrom": 2.48}, "Si": {"anions_around": 4.0, "median_bond_angstrom": 1.667}}, "largest_force_left_ev_angstrom": 0.04, "structure_from_learned_potential": {"lattice_angstrom": [[11.761, 0.0, 0.0], [0.0, 11.761, 0.0], [0.0, 0.0, 11.761]], "sites_fractional": [["O", 0.1726, 0.0724, 0.0538], ["Si", 0.8655, 0.2004, 0.8084], ["Si", 0.4291, 0.2697, 0.9233], ["La", 0.3953, 0.5119, 0.8046], ["O", 0.8504, 0.0743, 0.7447], ["La", 0.9049, 0.739, 0.7205], ["La", 0.8005, 0.9635, 0.9248], ["La", 0.8288, 0.2414, 0.3814], ["O", 0.5287, 0.6439, 0.9003], ["O", 0.9227, 0.5604, 0.8166], ["O", 0.7596, 0.4397, 0.0567], ["N", 0.6553, 0.253, 0.2027], ["La", 0.1715, 0.7086, 0.2337], ["La", 0.2806, 0.4158, 0.1172], ["La", 0.3894, 0.2011, 0.4326], ["O", 0.9847, 0.0891, 0.4057], ["O", 0.7055, 0.637, 0.7215], ["O", 0.8201, 0.7581, 0.9279], ["N", 0.631, 0.8342, 0.5455], ["La", 0.0313, 0.0795, 0.6353], ["La", 0.1082, 0.5818, 0.902], ["O", 0.4529, 0.1641, 0.835], ["O", 0.9476, 0.2404, 0.2223], ["La", 0.3278, 0.0195, 0.1705], ["O", 0.8282, 0.4364, 0.3165], ["O", 0.4015, 0.3815, 0.6507], ["O", 0.3102, 0.5601, 0.9802], ["La", 0.7234, 0.5903, 0.9167], ["O", 0.0421, 0.8671, 0.2785], ["O", 0.1157, 0.7276, 0.0439], ["La", 0.1101, 0.2594, 0.3676], ["O", 0.2291, 0.1108, 0.3118], ["O", 0.5672, 0.6288, 0.3455], ["O", 0.9867, 0.2551, 0.759], ["O", 0.6529, 0.0548, 0.0238], ["La", 0.5372, 0.7667, 0.7285], ["La", 0.1676, 0.893, 0.9199], ["O", 0.3021, 0.897, 0.5447], ["O", 0.9907, 0.8878, 0.5632], ["O", 0.3649, 0.8722, 0.7901], ["O", 0.5103, 0.1312, 0.582], ["La", 0.2279, 0.7211, 0.6237], ["La", 0.4561, 0.8199, 0.4377], ["N", 0.7548, 0.287, 0.7871], ["O", 0.4556, 0.3536, 0.2704], ["La", 0.4945, 0.9887, 0.9211], ["La", 0.9949, 0.5407, 0.4109], ["La", 0.9104, 0.7709, 0.1162], ["N", 0.1577, 0.057, 0.7925], ["O", 0.092, 0.7531, 0.784], ["La", 0.6904, 0.2596, 0.9955], ["La", 0.9955, 0.0484, 0.1659], ["La", 0.6899, 0.6219, 0.5226], ["O", 0.9854, 0.9291, 0.0004], ["La", 0.4374, 0.6936, 0.0701], ["O", 0.3385, 0.5881, 0.2181], ["La", 0.123, 0.2055, 0.9199], ["La", 0.8727, 0.4251, 0.6702], ["O", 0.3696, 0.8709, 0.037], ["N", 0.2123, 0.1526, 0.5564], ["La", 0.9569, 0.4226, 0.1396], ["O", 0.9861, 0.611, 0.2166], ["La", 0.3662, 0.5311, 0.4134], ["La", 0.8662, 0.9003, 0.3976], ["Si", 0.5082, 0.2397, 0.1995], ["La", 0.1601, 0.9576, 0.4194], ["La", 0.6585, 0.4564, 0.2326], ["La", 0.6564, 0.0254, 0.2277], ["N", 0.6324, 0.9315, 0.7974], ["N", 0.4476, 0.2408, 0.0632], ["N", 0.0031, 0.3644, 0.5142], ["O", 0.5679, 0.8319, 0.2511], ["La", 0.1983, 0.3501, 0.6295], ["O", 0.8859, 0.1722, 0.9453], ["N", 0.8321, 0.942, 0.1909], ["La", 0.5769, 0.3008, 0.677], ["N", 0.4156, 0.665, 0.5717], ["N", 0.471, 0.1179, 0.2688], ["O", 0.1845, 0.6339, 0.4391], ["O", 0.5259, 0.3655, 0.8825], ["La", 0.3305, 0.0456, 0.6855], ["O", 0.1024, 0.4031, 0.0067], ["O", 0.6958, 0.4132, 0.5592], ["O", 0.8888, 0.615, 0.5629], ["O", 0.7667, 0.7238, 0.3263], ["Si", 0.6442, 0.7176, 0.2632], ["O", 0.3031, 0.3216, 0.8973], ["O", 0.2944, 0.8628, 0.297], ["La", 0.6729, 0.0145, 0.6139], ["O", 0.6506, 0.6547, 0.1379], ["O", 0.2116, 0.5367, 0.7324], ["O", 0.272, 0.3674, 0.4486], ["O", 0.1299, 0.4207, 0.2488], ["O", 0.741, 0.0631, 0.4187]]}, "structure_after_r2scan": {"lattice_angstrom": [[11.668, -0.526, -0.141], [-0.526, 11.608, 0.056], [-0.141, 0.056, 12.047]], "sites_fractional": [["O", 0.1591, 0.0711, 0.0471], ["Si", 0.8737, 0.2083, 0.8189], ["Si", 0.4425, 0.2632, 0.9423], ["La", 0.4052, 0.5051, 0.8235], ["O", 0.8526, 0.0846, 0.748], ["La", 0.911, 0.7476, 0.6949], ["La", 0.7916, 0.953, 0.9036], ["La", 0.8069, 0.2317, 0.381], ["O", 0.54, 0.6508, 0.8961], ["O", 0.9129, 0.558, 0.8047], ["O", 0.7719, 0.4448, 0.0541], ["N", 0.6607, 0.2428, 0.2047], ["La", 0.1703, 0.7176, 0.22], ["La", 0.2795, 0.4299, 0.1229], ["La", 0.389, 0.2153, 0.4324], ["O", 0.9617, 0.0967, 0.4293], ["O", 0.6547, 0.5117, 0.6981], ["O", 0.7714, 0.7573, 0.8391], ["N", 0.7206, 0.8216, 0.58], ["La", 0.0298, 0.091, 0.6337], ["La", 0.1053, 0.5779, 0.8902], ["O", 0.4503, 0.1757, 0.8361], ["O", 0.9528, 0.2418, 0.2263], ["La", 0.3123, 0.0257, 0.172], ["O", 0.8244, 0.4305, 0.3214], ["O", 0.4011, 0.3689, 0.6788], ["O", 0.3153, 0.5676, 0.9805], ["La", 0.7264, 0.5542, 0.8833], ["O", 0.0496, 0.8731, 0.2569], ["O", 0.1064, 0.7122, 0.0323], ["La", 0.1045, 0.269, 0.3724], ["O", 0.1997, 0.1156, 0.2999], ["O", 0.5687, 0.5941, 0.3402], ["O", 0.9949, 0.2701, 0.7655], ["O", 0.6555, 0.0247, 0.0166], ["La", 0.5693, 0.7791, 0.7322], ["La", 0.1448, 0.8922, 0.9265], ["O", 0.3015, 0.9193, 0.5447], ["O", 0.0054, 0.8906, 0.5617], ["O", 0.3694, 0.8544, 0.7767], ["O", 0.4986, 0.1331, 0.5783], ["La", 0.2551, 0.7437, 0.6449], ["La", 0.4576, 0.884, 0.4391], ["N", 0.7626, 0.2899, 0.8107], ["O", 0.459, 0.3475, 0.2311], ["La", 0.4811, 0.9927, 0.9136], ["La", 0.9901, 0.5543, 0.4144], ["La", 0.8858, 0.7692, 0.1428], ["N", 0.1545, 0.0615, 0.7921], ["O", 0.0997, 0.7551, 0.7805], ["La", 0.704, 0.2457, 0.0044], ["La", 0.9901, 0.0532, 0.1639], ["La", 0.6697, 0.6345, 0.524], ["O", 0.9586, 0.9061, 0.0046], ["La", 0.4468, 0.7062, 0.0605], ["O", 0.3431, 0.6116, 0.2064], ["La", 0.1302, 0.2116, 0.9186], ["La", 0.873, 0.4131, 0.6559], ["O", 0.3576, 0.8776, 0.0411], ["N", 0.2127, 0.1606, 0.5509], ["La", 0.9628, 0.4249, 0.1455], ["O", 0.9792, 0.6204, 0.2255], ["La", 0.3573, 0.5746, 0.4026], ["La", 0.8438, 0.9042, 0.4204], ["Si", 0.5118, 0.2236, 0.1965], ["La", 0.1509, 0.9546, 0.42], ["La", 0.6644, 0.4544, 0.2195], ["La", 0.6456, 0.0079, 0.2151], ["N", 0.6172, 0.9639, 0.7811], ["N", 0.4682, 0.1876, 0.0594], ["N", 0.0203, 0.3796, 0.5174], ["O", 0.5567, 0.8139, 0.2722], ["La", 0.2055, 0.3684, 0.6202], ["O", 0.8989, 0.1675, 0.9494], ["N", 0.8216, 0.9411, 0.211], ["La", 0.5821, 0.3072, 0.6972], ["N", 0.4444, 0.7091, 0.5467], ["N", 0.4636, 0.1126, 0.2832], ["O", 0.1805, 0.6575, 0.4313], ["O", 0.5452, 0.368, 0.9155], ["La", 0.3268, 0.0634, 0.6856], ["O", 0.103, 0.4038, 0.0114], ["O", 0.7368, 0.2724, 0.5596], ["O", 0.8708, 0.6024, 0.5599], ["O", 0.7594, 0.7207, 0.3383], ["Si", 0.635, 0.7054, 0.273], ["O", 0.3211, 0.3227, 0.9372], ["O", 0.3023, 0.8754, 0.3105], ["La", 0.6835, 0.055, 0.6163], ["O", 0.6532, 0.6667, 0.1447], ["O", 0.229, 0.544, 0.7352], ["O", 0.2957, 0.3866, 0.4477], ["O", 0.1363, 0.441, 0.2534], ["O", 0.7007, 0.0356, 0.4157]]}, "run_times": ["r²SCAN and HSE06 on the channel's crystal in our DFT code (4 atoms): 11 s on 16 vCPUs (Intel Xeon).", "melt, quench and vibrations of the glass with PET-MAD, 6 runs (94 atoms): 1,555 to 1,747 s each on 4 vCPUs (AMD EPYC).", "r²SCAN relaxation of the glass in our DFT code, 6 runs (94 atoms): 402 to 794 s each on 16 vCPUs (Intel Xeon).", "levels of the glass in our DFT code, once with HSE06 and twice with dielectric-dependent PBE0, 6 runs (94 atoms): 447 to 612 s each on 16 vCPUs (Intel Xeon).", "melt and quench of the insulator on the channel with PET-MAD, 10 runs (275 atoms): 1,205 to 2,449 s each on 16 vCPUs (AMD EPYC).", "r²SCAN relaxation of the stack in our DFT code, 10 runs (365 atoms): 648 to 1,659 s each on 16 vCPUs (Intel Xeon)."]}